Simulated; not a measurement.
{"formula": "CsRb2Pa3S8", "space_group": "Cm", "property": "orbital make-up of the electronic states", "method": {"name": "r²SCAN+rVV10, with Löwdin's projections of the states", "program": "our DFT code", "known_error": "In our tests on 61 crystals, our DFT code and VASP agreed within 0.05 eV on a centre and 1 point on a share nine times in ten, but another choice of orbitals often changes a share by 10 to 60% of itself, and typically moves a centre by 0.1 eV, or by 0.3 for an early metal's d and 0.7 for a metal's p."}, "notes": ["Our DFT code projects the states on free atoms' orbitals, made orthogonal by Löwdin's method, and our own script averages over energy, so counts and shares are approximate.", "A shell's centre is the mean energy of the middle 80% of its filled states, over all its element's atoms, and its marks are the means around their 10% and 90% points. Its count includes its share of the bonds, so a formally empty shell has one too.", "In reality the 5f states of Pa are much changed by spin–orbit coupling and by correlation, which are left out, so their figures are only a rough guide.", "Densities of states are of both spins, and are converged to about 5%, except beside narrow peaks and in dips. Those at the Fermi level are averaged over about 0.1 eV, so beside a steep edge they take in its tail.", "The empty d shells of Cs and Rb aren't projected on, though those of Ca, Sr and Ba are. So the other atoms' figures take in part of that weight, and can read up to about a fifth higher than they would beside one of those three.", "The rest of the states lies in shells that aren't named, such as most elements' outer s, or in no orbital, as between the atoms. Most metals' empty p shells aren't projected on, so their neighbours' counts and shares take in part of that weight.", "The d shell of Pa is wide enough to take in part of the neighbours' states, so its weight in the filled states and at the Fermi level can be too high.", "These states are calculated without spin–orbit coupling, which would split Cs 5p and Rb 4p.", "The remaining notes are on the crystal's structure and ground state.", "Few compounds of Pa have been made, so a missing competing phase is likelier than usual.", "A partly filled 5f shell has several states in r²SCAN, and a calculation can end in one that is up to 0.1 eV per atom above the lowest, with another gap and another ranking of the magnetic orders. An order of the 5f electrons can distort a crystal far more here than it really does: in our tests it strained a cubic one by 3.5%.", "r²SCAN+rVV10 can give a metal moments that are too large, or that the real one lacks, and can choose the wrong order."], "caution": "The crystal's structure or ground state is in some doubt; see the notes after the results.", "values": {"filled_shells": {"Cs 5p": {"electrons_per_atom": 6.0, "centre_eV": -9.49, "lower_mark_eV": -9.6, "upper_mark_eV": -9.3}, "Rb 4p": {"electrons_per_atom": 6.0, "centre_eV": -12.01, "lower_mark_eV": -12.7, "upper_mark_eV": -11.6}, "Pa 6d": {"electrons_per_atom": 2.5, "centre_eV": null, "lower_mark_eV": null, "upper_mark_eV": -3.0}, "Pa 5f": {"electrons_per_atom": 1.7, "centre_eV": -1.93, "lower_mark_eV": -3.6, "upper_mark_eV": 0.0}, "S 3p": {"electrons_per_atom": 4.6, "centre_eV": -3.38, "lower_mark_eV": -4.6, "upper_mark_eV": -2.4}}, "states_at_the_fermi_level_per_eV_per_atom": 0.38, "mean_states_per_eV_per_atom_in_ranges_from_the_fermi_level": {"−1.5 to 0 eV": 0.093, "−0.3 to 0 eV": 0.46, "0 to 0.3 eV": 0.16, "0 to 1.5 eV": 1.64}, "shares_at_the_fermi_level_percent": {"Pa 5f": 89, "Pa 6d": 6, "S 3p": 3, "the rest": 2}, "states_at_the_fermi_level_per_eV_per_atom_of_its_element": {"Pa 6d": 0.11, "Pa 5f": 1.59, "S 3p": 0.019}}, "structure": {"cell": {"a": 14.578, "b": 8.12, "c": 9.018, "beta": 118.08}, "sites": [["Cs", "2a", 0, 0, 0], ["Rb", "2a", 0.2523, 0, 0.816], ["Rb", "2a", 0.6265, 0, 0.9146], ["Pa", "2a", 0.6263, 0, 0.4146], ["Pa", "4b", 0.3767, 0.2497, 0.4142], ["S", "2a", 0.374, 0, 0.6049], ["S", "2a", 0.4082, 0, 0.2307], ["S", "2a", 0.8425, 0, 0.5905], ["S", "2a", 0.8789, 0, 0.2254], ["S", "4b", 0.0835, 0.2656, 0.5878], ["S", "4b", 0.171, 0.268, 0.244]], "relaxed_in": "r²SCAN+rVV10", "starting_structure": "a calculated one from the Alexandria database"}, "ground_state": {"method": "r²SCAN+rVV10", "program": "our DFT code", "energy_above_hull_meV_per_atom": 106, "magnetic_order": "ferrimagnetic", "kind_of_order_is_decided_in_this_method": false}, "notes_on_the_results": {"notes": ["Part of Pa 6d lies far down, among the s bands, which pull its lower mark down to −13.3 eV, and can pull its centre too, which comes out at −5.47 eV, so neither is given as a value.", "Energies are from the Fermi level, and states are counted down to −12 eV, or −17 for Cs 5p, Rb 4p, Pa 6d and S 3p. A shell may have gaps between its marks, so its centre is a mean and needn't be a level. Weight in a distant band can pull a mark far out, and the centre too.", "Within 1.5 eV of the Fermi level the density of states, per eV and atom and averaged over about 0.1 eV, is highest (2.92) at +0.70 eV. It stays above half of that from +0.48 to +1.48 eV. Unaveraged, it is under 0.002, as in a gap or a very light band, from about −1.86 to −0.31 eV.", "The remaining notes are on the crystal's structure and ground state.", "The crystal's relaxation began in space group R3m with 14 atoms in the primitive cell, and didn't keep that symmetry.", "The ground state's moments on protactinium are the spins alone, without the orbital moments that spin–orbit coupling brings. The real moments on protactinium, and their order, may be quite different, or they may vanish.", "The magnetic order is undecided, since the lowest states are too close to rank with confidence.", "The ground state's Fermi level lies about 0.3 eV above a gap of about 1.5 eV, with 2 electrons between them for every 14 atoms. r²SCAN puts the filled 5f levels of protactinium too high and the empty ones too low, which can close a gap, and then makes its magnetic order unreliable."]}, "run_times": {"this_property": ["Our DFT code, r²SCAN+rVV10 single point with density of states, 2 runs (28 atoms, 405-point k-mesh for the density of states, spin-polarised): 9.7 min (75 k-points) and 31 min (256 k-points) on 16 vCPUs (AMD EPYC)."]}}